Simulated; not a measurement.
{"title": "On fluorinated α-Al₂O₃(0001), with 10.2 F per nm², TiCl₄ hands one Cl to one Al atom that has 1 already, and leaves with one of the surface's halogen atoms", "sort": "barrier of a ligand exchange", "process": "A model of a step in thermal atomic layer etching. Materials and reagents are varied systematically, so this pair needn't be a known or workable etch.", "equation": "F* + TiCl₄ → Cl* + TiFCl₃", "notation": "A star marks what is bound to the surface. Each gas is the one written molecule, though some would condense or form dimers, as those of Al and Ga do strongly.", "surface": "fluorinated α-Al₂O₃(0001), with 10.2 F per nm². The reacting atom is one of the top Al atoms, chosen for its bonds to F. Before any exchange it has 2 O and 2 F as neighbours, of which 1 F is terminal. Only paths that hand the ligand to that atom were searched. It already carries 1 Cl in place of as many of the surface's F, in the lowest form that a search with the potential and DFT's relaxations found.", "series": [{"series": "On fluorides and fluorinated surfaces, TiCl₄ hands one Cl to a metal atom that has 1 already, and leaves with one of the surface's halogen atoms", "what_changes": "the surface", "here": "fluorinated α-Al₂O₃(0001), with 10.2 F per nm²"}, {"series": "On fluorinated α-Al₂O₃(0001), with 10.2 F per nm², a reagent hands one Cl to one Al atom that has 1 already, and leaves with one of the surface's halogen atoms", "what_changes": "the reagent", "here": "TiCl₄"}, {"series": "On fluorinated α-Al₂O₃(0001), with 10.2 F per nm², TiCl₄ hands one Cl after another to one Al atom", "what_changes": "the number that the atom has already", "here": 1}], "method": {"slab": "The slab was cut from the bulk crystal, with 4 Al–O₃–Al layers, of which the lowest is held. Some of the top layer's O were each exchanged for two F, at places that were sought with the learned potential PET-MAD and ranked in r²SCAN+rVV10. Its back has the same ending, which is held too. For this record DFT relaxed all but the 42 held atoms of the slab's 154 (Al₅₆O₇₀ClF₂₇), in a periodic cell of 12.58 by 12.58 Å at 120° (1.37 nm²) that is 30 Å high.", "dft": "Plane-wave PAW DFT, with a cutoff of 570 eV (around which the plane waves fade out), the Γ point alone, Gaussian smearing of 0.02 eV and a dipole correction. Each gas is one molecule in a box, at the same cutoff. Structures were converged on r²SCAN+rVV10's own forces, to 0.03 eV/Å unless a doubt says otherwise, by our optimiser, in which a learned potential only chooses the next point. Each energy is then a single point with a search for lower electronic states, magnetic ones included. The values in HSE06-D3(BJ), rev-vdW-DF2, RPBE and ωB97M-V are such single points on r²SCAN+rVV10's structures, and not those methods' own minima or saddles. RPBE has no dispersion term, so can put a state that dispersion binds, as it does a large adsorbed molecule, far too high.", "search": "Paths were searched with the potential PET-MAD (PET-MAD-S 1.6, learned from r²SCAN without spin), with D3(BJ) added. From 64 choices of reacting atoms it relaxed 321 poses with the bonds half made, tried to climb from 55 of them to saddles, and drove the bonds from 30 other starts, and found 29 paths, repeats included. The choices were of these sorts: Ti goes to a terminal F that isn't bonded to that Al atom; Ti goes to a bridging F of the same Al atom; Ti goes to a bridging F that isn't bonded to that Al atom. 2 of the lowest paths were then tried in the DFT run that was kept. A path, or another reaction altogether, may exist. Where a path's products lie above its saddle, it was ranked mostly by their energy in the potential.", "zero_point_terms": "They are harmonic, from the vibrations of 12 atoms at and around the reacting bonds, with all the others held.", "warnings": "The optimiser's points go through the program's interface for dynamics, which can warn of a trajectory's energy whenever the search jumps to an unrelated structure. A real change of electronic state at a given structure shows against its single point, and is then listed as a doubt."}, "known_errors": ["This sort missed our check against the temperatures at which chlorosilanes begin to exchange Cl for F on fluoride powders, which tests only an order. Over 14 cases, the path's highest point over the free reagent in r²SCAN+rVV10 put 16 of 22 like pairs (73%) in the measured order, where the mark was 75% and chance gives 50%. No other reagent or sort of surface was tested. Si(CH₃)₄, which doesn't react, lay above SiCl₄ on 5 of the 5 fluorides that have both values, where the mark was 5 of 6. No single step's measured barrier was found.", "A search with twice the effort and another seed led DFT to a highest saddle or a product over 0.1 eV lower in 8 of 28 repeated cases (by up to 1.19 eV), and to another sort of outcome in 3. On bare oxides alone, it found a lower one in 4 of 7. A finer k-mesh changed 14 cases' energies by 0.003 eV on average (0.4% of their mean size), and by at most 0.01.", "Molecules and crystals passed our check of the changes between like cases, against measured or tabulated enthalpies, which include the vibrations that these energies lack. r²SCAN+rVV10's mean errors, with their shares of the enthalpies' mean size, were 0.17 eV (5%) for 19 sublimations of halides, 0.10 eV (9%) for 13 gaseous dimers and adducts, 0.31 eV (33%) for 9 gas reactions that each exchange two to four F for Cl (half of it from InF₃ alone) and 0.33 eV (35%) for 4 reactions that form gaseous acetylacetonates. In the first two groups its values mostly lie above the enthalpies. On r²SCAN+rVV10's structures the four shares were 4, 8, 50 and 52% in HSE06-D3(BJ); 11, 10, 39 and 46% in rev-vdW-DF2; 43, 42, 41 and 53% in RPBE; 4, 5, 35 and 24% in ωB97M-V.", "Energies are electronic ones, extrapolated to no smearing, with no zero-point, thermal or entropy terms and no spin–orbit coupling. They hold for this slab and coverage, and the slab's size wasn't varied for this case.", "No deeper bound state was searched for in this case."], "reacting_bonds": {"where_the_product's_search_began": "Ti goes to a bridging F of the same Al atom", "bonds_to_form": ["Cl159–Al144", "Ti155–F137"], "bonds_to_break": ["Ti155–Cl159"], "bonds_free_to_break_or_stay": ["F137–Al144"]}, "outcome": "No path for this step was found, so the barrier is unknown. The search ended thus: “What stays took another site.” The product is the lowest that a separate search with the potential found, relaxed by DFT.", "values": [{"quantity": "barrier", "definition": "No path was found.", "eV": null}, {"quantity": "adsorption energy", "definition": "The energy of the adsorbed complex less that of the reactants apart. It's negative where the gas binds. That state is a chemically bound adduct, with Ti155–F150 formed. Only places near the reacting sites were searched.", "eV": {"r²SCAN+rVV10": -0.85, "HSE06-D3(BJ)": -0.92, "rev-vdW-DF2": -0.64, "RPBE": 0.23, "ωB97M-V": -0.83}, "agreement": "The slab's 4 methods with dispersion agree on the sign, and span 0.28 eV, or 33% of r²SCAN+rVV10's value. RPBE, without dispersion, has the opposite sign to r²SCAN+rVV10.", "zero_point_term_to_add_eV": {"r²SCAN+rVV10": 0.03}}, {"quantity": "reaction energy", "definition": "The energy of the products apart less that of the reactants apart. It's negative where the step releases energy.", "eV": {"r²SCAN+rVV10": 1.07, "HSE06-D3(BJ)": 0.9, "rev-vdW-DF2": 1.04, "RPBE": 1.2, "ωB97M-V": 0.99}, "agreement": "The slab's 4 methods with dispersion agree on the sign, and span 0.17 eV, or 16% of r²SCAN+rVV10's value. RPBE, without dispersion, has the same sign as r²SCAN+rVV10.", "zero_point_term_to_add_eV": {"r²SCAN+rVV10": 0.0}}], "states": {"about": "All of these are r²SCAN+rVV10's, unless a key names another method. An atom's number is its place in the cell, and a bonded neighbour is any atom within about 1.3 times the sum of the covalent radii, which at a saddle can be a mere contact. Energies count from the surface before the step, with any arriving gas far away. A slab's gap and edges are those of the whole thin slab at its k-points, surface states and underside included, so they aren't the material's own. Where a molecule has no bound empty level, its LUMO is a state of its box. The dipole is the whole cell's, and is positive where its positive end is on top.", "in_order": [{"state": "the surface before the step", "is": "a minimum", "lengths_Å": {"F137–Al144": 1.88}, "bonded_neighbours_Å": {"F137": "Al144 1.88, Al118 1.89, Al111 2.08", "Al144": "O130 1.75, O125 1.76, F137 1.88, Cl154 2.06"}, "bader_charges_e": {"F137": -0.94, "Al144": 2.56}, "gap_eV": {"r²SCAN+rVV10": 5.87, "HSE06-D3(BJ)": 6.72}, "band_edges_from_the_vacuum_eV": {"r²SCAN+rVV10": {"highest_filled": -9.48, "lowest_empty": -3.62}, "HSE06-D3(BJ)": {"highest_filled": -10.16, "lowest_empty": -3.44}}, "dipole_e_Å": 0.07}, {"state": "the arriving gas", "is": "a molecule of TiCl₄", "lengths_Å": {"Ti155–Cl159": 2.17}, "bonded_neighbours_Å": {"Ti155": "Cl156 2.17, Cl159 2.17, Cl158 2.17, Cl157 2.17", "Cl159": "Ti155 2.17"}, "bader_charges_e": {"Ti155": 2.03, "Cl159": -0.51}, "homo_lumo_gap_eV": {"r²SCAN+rVV10": 4.07, "HSE06-D3(BJ)": 5.11}}, {"state": "the adsorbed complex", "is": "a minimum off the path, the lowest that was found with the gas whole, which may lie at another site", "energy_eV": -0.85, "lengths_Å": {"Ti155–Cl159": 2.16, "Cl156–Al145": 2.31, "Ti155–F150": 2.11}, "bonded_neighbours_Å": {"Al145": "F150 1.73, F135 2.12, O122 1.76, O127 1.76, Cl156 2.31", "F150": "Al145 1.73, Ti155 2.11", "Ti155": "F150 2.11, Cl157 2.16, Cl159 2.16, Cl158 2.17, Cl156 2.41", "Cl156": "Al145 2.31, Ti155 2.41", "Cl159": "Ti155 2.16"}, "bader_charges_e": {"Al145": 2.59, "F150": -0.85, "Ti155": 2.08, "Cl156": -0.69, "Cl159": -0.45, "sum over the atoms from the gas": 0.02}, "gap_eV": {"r²SCAN+rVV10": 3.58, "HSE06-D3(BJ)": 4.64}, "dipole_e_Å": 0.59, "other_bonds_since_the_reactants": "Al145–Cl156 and F150–Ti155 formed"}, {"state": "the surface after the step", "is": "a minimum", "lengths_Å": {"Cl159–Al144": 2.23}, "bonded_neighbours_Å": {"Al144": "O130 1.76, O125 1.76, Cl154 2.06, Cl159 2.23", "Cl159": "Al144 2.23, Al118 2.40, Al111 2.76"}, "bader_charges_e": {"Al144": 2.54, "Cl159": -0.85}, "gap_eV": {"r²SCAN+rVV10": 5.68, "HSE06-D3(BJ)": 6.53}, "band_edges_from_the_vacuum_eV": {"r²SCAN+rVV10": {"highest_filled": -9.28, "lowest_empty": -3.6}, "HSE06-D3(BJ)": {"highest_filled": -9.96, "lowest_empty": -3.43}}, "dipole_e_Å": 0.07, "other_bonds_since_the_reactants": "Al111–Cl159 and Al118–Cl159 formed"}, {"state": "the leaving gas", "is": "a molecule of TiCl₃F", "lengths_Å": {"Ti155–F137": 1.74}, "bonded_neighbours_Å": {"F137": "Ti155 1.74", "Ti155": "F137 1.74, Cl156 2.18, Cl157 2.18, Cl158 2.18"}, "bader_charges_e": {"F137": -0.59, "Ti155": 2.13}, "homo_lumo_gap_eV": {"r²SCAN+rVV10": 4.17, "HSE06-D3(BJ)": 5.21}}]}, "structures": {"about": "Positions in Å of the reacting groups and the atoms that hold them, with the vacuum along +z. The minima and saddles are r²SCAN+rVV10's. The slab is periodic in its plane, so two bonded atoms may be printed a cell apart.", "the surface before the step": "Al111 6.32 3.68 13.58; Al118 3.48 3.12 13.89; O125 6.85 0.42 14.73; O130 4.07 -0.03 14.76; F137 5.05 2.57 14.79; Al144 5.36 0.87 15.54; Cl154 5.34 1.17 17.57", "the surface after the step": "Al111 6.35 3.72 13.56; Al118 3.44 3.12 13.94; O125 6.86 0.38 14.73; O130 4.05 -0.10 14.78; Al144 5.41 0.47 15.74; Cl154 5.58 -0.23 17.67; Cl159 4.98 2.66 15.71"}, "run_times": ["search for low forms with the learned potential PET-MAD and D3(BJ), 2 runs (154 atoms): 1,279 to 2,393 s each on 16 vCPUs (AMD EPYC).", "r²SCAN+rVV10 relaxation, with the learned potential PET-MAD choosing the steps, 14 runs (154 to 159 atoms): 99 to 509 s each on 16 vCPUs (AMD EPYC, Intel Xeon).", "r²SCAN+rVV10 single point, with a search for lower electronic states, 13 runs (154 to 159 atoms): 56 to 226 s each on 16 vCPUs (AMD EPYC, Intel Xeon, Intel Xeon 6975P-C).", "search for a molecule's low forms with the learned potential OrbMol-v2, 2 runs (5 atoms): 14 to 16 s each on 8 vCPUs (AMD EPYC).", "search for the step's paths with the learned potential PET-MAD and D3(BJ), 2 runs (159 atoms): 9,830 to 11,267 s each on 16 vCPUs (AMD EPYC, Intel Xeon).", "r²SCAN+rVV10 relaxation of a molecule in the DFT code, with the learned potential PET-MAD choosing the steps, 3 runs (5 atoms): 20 to 59 s each on 8 vCPUs (AMD EPYC, Intel Xeon Platinum 8259CL).", "r²SCAN+rVV10 single point of a molecule in the DFT code, with a search for lower electronic states, 5 runs (5 atoms): 30 to 62 s each on 8 vCPUs (AMD EPYC, Intel Xeon 6975P-C).", "r²SCAN+rVV10 search for saddles and their ends in the DFT code, with the learned potential PET-MAD choosing the steps, 2 runs (159 atoms): 10,523 to 13,111 s each on 16 vCPUs (Intel Xeon).", "search for the lowest product with the learned potential PET-MAD and D3(BJ) (159 atoms): 519 s on 16 vCPUs (AMD EPYC).", "rev-vdW-DF2 single point of a molecule in the DFT code, with a search for lower electronic states, 4 runs (5 atoms): 15 to 27 s each on 8 vCPUs (AMD EPYC).", "RPBE single point of a molecule in the DFT code, with a search for lower electronic states, 4 runs (5 atoms): 8 to 14 s each on 8 vCPUs (AMD EPYC).", "HSE06-D3(BJ) single point of a molecule in the DFT code, with a search for lower electronic states, 2 runs (5 atoms): 21 to 23 s each on 8 vCPUs (AMD EPYC).", "ωB97M-V single point of a molecule in the DFT code, with a search for lower electronic states, 2 runs (5 atoms): 53 to 58 s each on 8 vCPUs (AMD EPYC).", "rev-vdW-DF2 single point, with a search for lower electronic states, 7 runs (154 to 159 atoms): 45 to 100 s each on 16 vCPUs (AMD EPYC, AMD EPYC 9755, Intel Xeon).", "RPBE single point, with a search for lower electronic states, 7 runs (154 to 159 atoms): 30 to 68 s each on 16 vCPUs (AMD EPYC, AMD EPYC 9755).", "HSE06-D3(BJ) single point, with a search for lower electronic states, 4 runs (154 to 159 atoms): 17 to 24 s each on one H100.", "ωB97M-V single point, with a search for lower electronic states, 4 runs (154 to 159 atoms): 28 to 39 s each on one H100.", "r²SCAN+rVV10 force constants by finite differences in the DFT code, 4 runs (154 to 159 atoms): 438 to 1,324 s each on 16 vCPUs (AMD EPYC, AMD EPYC 9755).", "r²SCAN+rVV10 force constants by finite differences in the DFT code, 2 runs (5 atoms): 84 to 97 s each on 8 vCPUs (AMD EPYC).", "HSE06-D3(BJ) single point, with a search for lower electronic states, 3 runs (154 atoms): 13 to 18 s each on one H200.", "ωB97M-V single point, with a search for lower electronic states, 3 runs (154 atoms): 26 to 33 s each on one H200.", "r²SCAN+rVV10 relaxation of a molecule in the DFT code, with the learned potential OrbMol-v2 choosing the steps, 2 runs (5 atoms): 15 to 17 s each on 16 vCPUs (AMD EPYC).", "HSE06-D3(BJ) single point of a molecule in the DFT code, with a search for lower electronic states (5 atoms): 10 s on one H100.", "ωB97M-V single point of a molecule in the DFT code, with a search for lower electronic states, 2 runs (5 atoms): 13 to 16 s each on one H200.", "HSE06-D3(BJ) single point of a molecule in the DFT code, with a search for lower electronic states (5 atoms): 14 s on one H200."]}